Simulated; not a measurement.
{"formula": "AgZnF5", "space_group": "C2/c", "property": "band gap", "method": {"name": "HSE06, without phonons or spin–orbit coupling, but for the values that name the coupling", "program": "dft", "known_error": "In our one test on a compound with trivalent Cu, Ag or Au, the mixed-valent AgO, HSE06's gap was a few tenths of an eV narrower than the measured one, though it often overstates other metals' gaps between d levels."}, "notes": ["Coordinates of k are in the reciprocal axes of the conventional cell."], "caution": "The crystal's structure or ground state is in some doubt; see the notes after the results.", "values": {"band_gap_eV": 1.48, "gap_type": "indirect", "valence_top_at": "zone-boundary point k = (0.5, 0.5, 0)", "conduction_bottom_at": "zone-boundary point k = (1, 0, 0)", "least_direct_gap_eV": 1.86, "least_direct_gap_at": "zone-boundary point k = (0.5, 0.5, 0)", "band_gap_with_spin_orbit_eV": 1.49}, "structure": {"cell": {"a": 8.927, "b": 6.127, "c": 8.518, "beta": 119.87}, "sites": [["Ag", "4a", 0, 0, 0], ["Zn", "4e", 0, 0.5062, 0.25], ["F", "4e", 0, 0.8089, 0.25], ["F", "8f", 0.0325, 0.3041, 0.4412], ["F", "8f", 0.2536, 0.4766, 0.841]], "relaxed_in": "r²SCAN", "starting_structure": "a calculated one from the Alexandria database"}, "ground_state": {"method": "r²SCAN", "program": "dft", "energy_above_hull_meV_per_atom": 77, "band_gap_eV": 0.23, "magnetic_order": "none"}, "notes_on_the_results": {"notes": ["The gap with spin–orbit coupling is HSE06's, plus the 0.01 eV that the coupling adds to the gap in r²SCAN on this structure.", "In hindsight, the test on AgO probably shows no error of HSE06's.", "The remaining notes are on the crystal's structure and ground state.", "The crystal's relaxation moved far from the starting structure.", "Another structure of this formula, one from the Materials Project in space group P-1, lies 10 meV per atom below the crystal."]}, "run_times": {"this_property": ["HSE06 single point with band energies (14 atoms, 75 k-points, bands at 4 k-points): 33 s on 16 vCPUs (Intel Xeon).", "r²SCAN+SOC single point with band energies (14 atoms, 75 k-points, with a search for the band edges over many further k-points): 7 s on 16 vCPUs (AMD EPYC).", "Together these used 11 vCPU-minutes.", "Of these, the runs added for a study of the band edges with spin–orbit coupling (methods run: r²SCAN+SOC) used 1.9 vCPU-minutes.", "A calculation may also rest on runs that weren't added for it."]}}